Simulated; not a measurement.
{"formula": "HfAl2", "space_group": "P6_3/mmc", "property": "electric field gradients and quadrupole couplings", "method": {"name": "r²SCAN", "program": "dft", "known_error": "In our tests on 74 crystals, 83 quadrupole couplings of various elements lay typically 10% from the measured ones, and within 25% four times in five, though small ones can be far off."}, "notes": ["The gradients are for atoms at rest. Vzz is the tensor's principal value of largest size. A coupling is the size of eQVzz/h, for the isotope's tabulated quadrupole moment Q (Stone, IAEA, INDC(NDS)-0833, 2021). A site's number counts its element's sites in the structure's order.", "Spin–orbit coupling is left out, which can move the gradients at and beside Hf. In our tests it moved some heavy elements' by next to nothing, and Bi's in Bi₂Se₃ by over half."], "caution": "Some of these results are doubtful; see the notes after them.", "structure": {"cell": {"a": 5.232, "c": 8.645}, "sites": [["Hf", "4f", "1/3", "2/3", 0.0643], ["Al", "2a", 0, 0, 0], ["Al", "6h", 0.8292, 0.6584, 0.25]], "relaxed_in": "r²SCAN", "starting_structure": "a calculated one from the Materials Project"}, "values": {"sites": {"Hf": {"Vzz_1e21_V_per_m2": -2.82, "asymmetry": 0.0, "isotope": "177Hf", "quadrupole_coupling_size_MHz": 230, "highest_NQR_line_MHz": 49.3}, "Al1": {"Vzz_1e21_V_per_m2": 1.48, "asymmetry": 0.0, "Vzz_axis": "along c", "isotope": "27Al", "quadrupole_coupling_size_MHz": 5.26, "highest_NQR_line_MHz": 1.58}, "Al2": {"Vzz_1e21_V_per_m2": 0.39, "asymmetry": 0.72, "Vzz_axis": "at right angles to c", "isotope": "27Al", "quadrupole_coupling_size_MHz": 1.4, "highest_NQR_line_MHz": 0.387}}}, "ground_state": {"method": "r²SCAN", "program": "dft", "energy_above_hull_meV_per_atom": 0, "magnetic_order": "none"}, "notes_on_the_results": {"notes": ["By Löwdin's projections, Al1's p orbital along the axis of Vzz holds 0.64 electrons, and the two across it 0.82 each on average; Al2's p orbital along the axis of Vzz holds 0.71 electrons, and the two across it 0.83 each on average. These counts move charge from anions to cations, so they compare only between sites with like neighbours, and to about 0.03 electron. So small an imbalance says little about the gradient.", "At Hf, a coarser mesh of k-points may change the gradient by up to a quarter, or by 0.04 × 10²¹ V/m² where it is small.", "The remaining notes are on the crystal's structure and ground state.", "Learned potentials relaxed some other structures of this formula and put them higher, and DFT didn't calculate them, so one may still be lower."]}, "run_times": {"this_property": ["r²SCAN single point with electric field gradients (12 atoms, 1,152 k-points): 5 s on 16 vCPUs (AMD EPYC).", "r²SCAN single point with electric field gradients (12 atoms, 600 k-points): 10 s on 4 vCPUs (AMD EPYC).", "r²SCAN single point (12 atoms, 600 k-points): 22 s on 4 vCPUs (AMD EPYC).", "Together these used 3.5 vCPU-minutes."]}}